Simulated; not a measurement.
{"film": "amorphous In–Ga–Zn oxide (In:Ga:Zn = 3:2:1)", "defect": "one F in place of an O", "series": "F atoms in place of O in amorphous In–Ga–Zn oxide (In:Ga:Zn = 3:2:1), from site to site", "method": "Plane-wave PAW DFT in our DFT code, at the one k-point (¼, ¼, ¼) and at the film's own fixed lattice. r²SCAN found the structures, with the middle of a smooth cutoff at 330 eV in the searches and then at 540 eV. HSE06, DD-PBE0 and HISS are single points at those structures, at 510 eV. DD-PBE0 has 1/ε∞ = 0.267 of exact exchange, by the film's calculated ε∞, and HISS is a double range-separated hybrid. An even number of electrons was relaxed without spin, and then tested for a lower magnetic state in r²SCAN, but not in the hybrids. \"HSE06, relaxed\" is no single point, but has each structure converged again in HSE06. At each charge DFT relaxed starting structures about the site. Where a first round of those gave a form of the wanted sort, with an even number of electrons, a learned potential proposed more. The lowest form of that sort was taken, which needn't be the lowest in the cell. Where hops were searched, it then settled, step by step, into any lower minimum that it reaches with its charge kept, either over less than 0.2 eV or, if that minimum is no hop away, by a way no higher than its lowest hop. The film wasn't annealed about it. At +1 it's the ion F⁻ at the chosen O's site, or within 2.5 Å of it. At −1, r²SCAN searched for a form that traps two further electrons on metals, of which one lies within 4.2 Å of that site or of the ion. Where there is none, or the level (+1/−1) lies over the conduction edge, it's a shallow donor as far as this search shows, and any such trap is at most metastable. Its starts had the ion at or beside its site, so that form and level are for an ion that has had no time to diffuse away. Parting into a neutral vacancy and a distant ion is often lower, and is estimated apart, where both were calculated. That adds the vacancy's formation energy to that of the added ion that is its cell's lowest in r²SCAN, with no interaction or barrier. Charge 0 wasn't searched, since all three traps of one electron that we tested gave it to the band in a larger cell. A formation energy has the Fermi level at the same method's conduction edge, counts F from ½F₂ and O from ½O₂ at rest, and has Kumagai and Oba's correction for a charge's images. A level (q/q′) is the Fermi level at which those charges' lowest forms tie. Unless they say otherwise, levels are counted from the same method's conduction edge in the perfect cell, with its atoms at rest, so a positive one is in the band. The valence edge is that cell's highest filled level, and a level under it means that the holes would rather be in the band. Two charges' forms may lie at different places, and what is calculated from both then includes the energy of that move. The edges are from a 2×2×2 mesh through Γ. Electrons that spread over more than a quarter of the atoms are the band's, and give no value. Atoms' charges and spins, lengths and harmonic wavenumbers are r²SCAN's, the last with all but the defect's own atoms held. A free energy adds the ideal gases, those atoms' modes and an O₂'s spin states, less the chosen O's three modes for each O of the film that those atoms include or replace, and no other change in the film's vibrations or edges. To see whether the glass itself had relaxed, each of r²SCAN's forms was undone and relaxed, which can miss a gain. A form one hop away wasn't, and may include one. It's the end of a hop that was recorded, and others may end lower. In, Ga and Zn count as bonded to O, F or N within 2.65, 2.35 and 2.5 Å, and to Cl within 0.35 more. Two anions are bonded within 2.1 Å, or 2.3 with Cl. A metal's count of O leaves out an added O₂. Its bond to O is broken or made if it passes that length by 0.15 Å on both sides. Coordinates are in Å from the middle of the defect's anions, or from the O that has most of a lone hole, as are a form's distances to the chosen site and to other forms. The film's change leaves out any atom that is added or taken out, with its bonds.", "film's_making": "The film is modelled by 8 cubic, periodic and stoichiometric cells of 174 atoms, with no surface and no hydrogen of their own. A learned potential cooled each from a melt, at 10 K/ps from 1,900 to 700 K, at no pressure. r²SCAN relaxed the cells to zero pressure, though a cube keeps a shear stress of about 1 GPa, and aged them: it put a vacancy (neutral, and +2) or a proton at each O, or a hydride beside each metal atom, relaxed, undid that and relaxed again, and kept any form that was over 0.04 eV lower with no O–O or metal–metal bond. A wider search can still find lower ones. A sputtered or ALD film isn't made so, and its structure may differ.", "known_errors": "At 30 sites of ten such defects in three compositions, r²SCAN's search was repeated with up to twice the starts and other random shakes. Of their 55 forms, 51 kept their energy within 0.05 eV. The other four differed by 0.3 to 0.5 eV (20 to 35% of r²SCAN's mean gap), two each way, so a search can miss a lower form. The two that fell were among the five traps beside F or Cl, so the level (+1/−1) may well be too high, there by 0.15 eV. In cells four times as large, relaxed again in r²SCAN at the lower cutoff and with no new search, 55 formation energies moved by 0.13 eV, and 39 levels by 0.12 (root mean squares; both about 9% of that gap). Those of charged added O, of two holes and of two trapped electrons moved by up to 0.5. At the same structures, 16 r²SCAN levels differed in VASP by 0.04 eV, and 47 formation energies by 0.08 (root mean squares; 3 and 6% of that gap). From each method's conduction edge, 27 two-electron levels of added O, and of N, F or Cl in an O's place, lay on average 0.60 eV higher in r²SCAN than in the RPA with G₀W₀'s edge, and 0.42 higher in HSE06 (20 and 14% of G₀W₀'s gap). DD-PBE0's and HISS's differed from the RPA's by 2 and 4% of it (root mean squares).", "lab_check": "No energy or level of this defect in an amorphous film was compared with a measurement, so those and their trends with composition are unchecked. In crystals, the enthalpies of making ZnF₂ and GaF₃ from their metals' oxides and F₂, with O₂ given off, were compared with measured ones, at 298 K and with r²SCAN's harmonic modes. HSE06's were 2.5% off (0.05 eV for each F; a root mean square), within our bar of 0.2 eV, r²SCAN's and DD-PBE0's 3%, and HISS's 6%. In crystalline In₂O₃ and ZnO, r²SCAN's search found no form that traps further electrons. That agrees with measured films of In₂O₃ and (Mg,Zn)O, in which F is a shallow donor, though most of their F gives no carrier. HSE06's gap of amorphous InGaZnO₄ is 21% under measured ones, and DD-PBE0's and HISS's are 8 to 9% over.", "cell": {"atoms": "In36 Ga24 Zn12 O102", "side_Å": 13.08, "film's_density_g/cm³": 6.15}, "site": "cell 2, site 82 (In2Zn), an O that was chosen at random, apart from its cell's others", "that_O_in_the_perfect_film": {"its_metals_(and_how_many_O_each_has)": "Zn at 2.01 Å (5 O), In at 2.04 Å (5 O), In at 2.10 Å (5 O)", "Bader_charge_e": -1.25, "electron's_potential_energy_over_the_mean_at_O_eV": 0.44, "atoms_within_3.5_Å_of_it_xyz": "O 0.00 0.00 0.00; Zn 0.12 2.00 0.19; In -0.64 -0.95 -1.69; In -0.75 -1.31 1.47; Ga 2.49 -0.29 -1.18; O -0.66 -2.69 -0.27; O 2.40 1.34 -0.48; O 1.21 -0.40 -2.57; O -1.02 0.30 2.75; O -1.76 2.37 0.64; O 2.74 -1.89 -0.32; O -2.54 -0.14 -2.23; Ga -2.22 1.55 2.19"}, "cell's_gap_eV": {"r²SCAN": 1.1, "HSE06": 2.18, "DD-PBE0": 3.04, "HISS": 3.07, "HSE06, relaxed": 2.29}, "calculated_static_permittivity_in_the_correction": 14.0, "charges": [{"charge": "+1", "starting_structures": "25", "it_is": "a fluoride ion", "its_anions": [{"atom": "F", "its_metals_(and_how_many_O_each_has)": "In at 2.11 Å (4 O), Zn at 2.16 Å (4 O), In at 2.39 Å (4 O)", "Bader_charge_e": -0.79}], "from_the_chosen_site_Å": 0.33, "film's_change": {"furthest_move": "In by 0.60 Å", "move_over_0.5_Å": "1 In", "bonds_broken": "1 In–O", "bonds_made": "2 In–O and 1 Zn–O"}, "atoms_within_3.5_Å_xyz": "F 0.00 0.00 0.00; In -0.35 -1.16 -1.73; Zn 0.37 2.11 0.27; In -0.66 -1.70 1.55; O -0.21 -2.66 -0.23; O -0.74 0.01 2.67; O -1.48 2.24 0.72; O 2.56 1.16 -0.39; O 1.50 -0.60 -2.47; Ga 2.85 -0.43 -1.17; O -2.23 -0.33 -2.20; Ga -1.93 1.33 2.23", "its_own_atoms'_wavenumbers_cm⁻¹": [404, 241, 167], "formation_energy_eV": {"r²SCAN": -1.73, "HSE06": -1.56, "DD-PBE0": -1.2, "HISS": -1.25, "HSE06, relaxed": -1.52}, "of_which_the_images'_correction_in_r²SCAN_eV": 0.09, "to_add_for_a_free_energy_eV": {"against": "1 bar of F₂ and 0.2 bar of O₂", "100 °C": -0.07, "250 °C": -0.09, "400 °C": -0.12}}, {"charge": "−1", "starting_structures": "37, of which 27 shared their charge with a band, or had no bond to hold it", "it_is": "a fluoride ion, with two electrons trapped near it", "its_anions": [{"atom": "F", "its_metals_(and_how_many_O_each_has)": "In at 2.10 Å (4 O), Zn at 2.17 Å (4 O), In at 2.48 Å (4 O)", "Bader_charge_e": -0.8}], "trapped_electrons": {"of_the_highest_filled_level": "In with 4 O has 22% (and gains 0.60 e), In with 6 O has 11% (and gains 0.31 e)", "closest_of_those_metals": "In–In at 2.89 Å, against 3.42 in the perfect film"}, "from_the_chosen_site_Å": 0.32, "film's_change": {"furthest_move": "O by 0.61 Å", "move_over_0.5_Å": "2 O", "bonds_made": "2 In–O and 1 Zn–O"}, "atoms_within_3.5_Å_xyz": "F 0.00 0.00 0.00; In -0.41 -1.14 -1.71; Zn 0.43 2.10 0.32; In -0.33 -1.78 1.69; O -1.42 2.28 0.80; O -0.71 0.00 2.74; O 2.52 1.26 -0.30; O 1.46 -0.49 -2.39; Ga 2.79 -0.36 -1.06; O -0.69 -2.93 -0.64; O -2.29 -0.28 -2.15; Ga -1.86 1.36 2.31", "its_own_atoms'_wavenumbers_cm⁻¹": [395, 194, 164], "trapped_electrons'_Kohn–Sham_level_from_the_conduction_edge_eV": {"r²SCAN": 0.07, "HSE06": -0.35, "DD-PBE0": -1.08, "HISS": -0.71, "HSE06, relaxed": -0.68}, "formation_energy_eV": {"r²SCAN": -0.08, "HSE06": -0.16, "DD-PBE0": -0.49, "HISS": -0.27, "HSE06, relaxed": -0.21}, "of_which_the_images'_correction_in_r²SCAN_eV": 0.04, "to_add_for_a_free_energy_eV": {"against": "1 bar of F₂ and 0.2 bar of O₂", "100 °C": -0.07}}], "between_the_charges'_forms_in_r²SCAN_Å": {"+1 and −1": 0.1}, "levels_from_the_conduction_edge_eV": {"(+1/−1)": {"r²SCAN": 0.83, "HSE06": 0.7, "DD-PBE0": 0.36, "HISS": 0.49, "HSE06, relaxed": 0.65}}, "stablest_of_these_charges_at_the_conduction_edge,_before_any_hop": {"r²SCAN": "+1", "HSE06": "+1", "DD-PBE0": "+1", "HISS": "+1", "HSE06, relaxed": "+1"}, "those_methods_agree_on_it": true, "formation_energy_of_this_site's_bare_vacancy,_before_any_settling_elsewhere,_by_charge_eV": {"+2": {"r²SCAN": 2.37, "HSE06": 2.5, "DD-PBE0": 3.25, "HISS": 3.44, "HSE06, relaxed": 2.57}, "0": {"r²SCAN": 2.8, "HSE06": 2.6, "DD-PBE0": 2.64, "HISS": 2.99, "HSE06, relaxed": 2.59}}, "energy_of_filling_it_from_½F₂,_with_electrons_at_the_conduction_edge_eV": {"from charge 0 to +1": {"r²SCAN": -4.53, "HSE06": -4.16, "DD-PBE0": -3.85, "HISS": -4.23, "HSE06, relaxed": -4.11}, "from charge +2 to +1": {"r²SCAN": -4.1, "HSE06": -4.06, "DD-PBE0": -4.46, "HISS": -4.69, "HSE06, relaxed": -4.08}}, "if_it_parts_into_that_vacancy_and_a_distant_ion": {"added_ions_compared_in_this_cell": 2, "formation_energy_of_the_lowest_at_−1_eV": {"r²SCAN": -3.08, "HSE06": -2.97, "DD-PBE0": -3.37, "HISS": -3.54, "HSE06, relaxed": -3.01}, "its_sum_with_the_neutral_vacancy's_eV": {"r²SCAN": -0.29, "HSE06": -0.37, "DD-PBE0": -0.73, "HISS": -0.56, "HSE06, relaxed": -0.42}, "that_sum_over_the_searched_form_at_−1_eV": {"r²SCAN": -0.2, "HSE06": -0.22, "DD-PBE0": -0.24, "HISS": -0.29, "HSE06, relaxed": -0.21}, "level_(+1/−1)_with_that_sum,_from_the_conduction_edge_eV": {"r²SCAN": 0.72, "HSE06": 0.59, "DD-PBE0": 0.24, "HISS": 0.34, "HSE06, relaxed": 0.55}}, "notes": ["At charge −1, in r²SCAN, the highest filled level lies over the conduction edge or within 0.3 eV of it, so in a larger cell the band may take its electrons.", "In r²SCAN, HSE06, DD-PBE0, HISS and relaxed HSE06 it's a shallow donor here, unless the ion can leave its site behind, and this form at −1 is at most metastable."], "note_on_the_runs": "A run of rough relaxations has up to four, with the time of all and the steps of the longest.", "run_times": ["rough r²SCAN relaxations of a search, in our DFT code, 22 runs (174 atoms): 69 to 1,976 s each on 4 vCPUs (AMD EPYC, Intel Xeon).", "relaxations with a learned potential, and not DFT (174 atoms): 7 s on one shared H100.", "r²SCAN relaxation and single point, in our DFT code, 3 runs (174 atoms): 163 to 231 s each on 8 vCPUs (AMD EPYC).", "single points in HSE06, DD-PBE0, HISS, with the search for lower states, in our DFT code, 2 runs (174 atoms): 51 to 56 s each on one H100.", "HSE06 relaxation and single point, in our DFT code, 2 runs (174 atoms): 29 to 36 s each on one H100.", "r²SCAN force constants by finite differences, in our DFT code, 3 runs (174 atoms): 191 to 288 s each on 8 vCPUs (AMD EPYC).", "the molecule F₂ in each method, with its modes, in our DFT code (2 atoms): 270 s on 8 vCPUs (AMD EPYC).", "the molecule O₂ in each method, in our DFT code (2 atoms): 291 s on 8 vCPUs (AMD EPYC).", "rough r²SCAN relaxations of a search, in our DFT code (174 atoms): 60 s on 8 vCPUs (AMD EPYC).", "single points in HSE06, DD-PBE0, HISS, with the search for lower states, in our DFT code (174 atoms): 42 s on one H200.", "HSE06 relaxation and single point, in our DFT code (174 atoms): 20 s on one H200.", "single points in r²SCAN, HSE06, DD-PBE0, HISS, with the search for lower states, in our DFT code (174 atoms): 122 s on one H200.", "single points in HSE06, with the search for lower states, in our DFT code (174 atoms): 36 s on one H200."]}